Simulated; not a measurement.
{"formula": "Ca2CoZnN", "space_group": "P4/mmm", "property": "optical response and colour of a metal", "method": {"name": "r²SCAN", "program": "dft", "known_error": "In our tests on 21 metals, its reflectance near 633 nm missed the measured one by 4 percentage points in the median, but by 19 to 28 in copper, TiN and AuAl₂, and in an earlier test by 38 in VN."}, "notes": ["The spectrum is that of independent particles, without local fields or spin–orbit coupling. The free electrons' damping isn't calculated, but taken as 0.1 eV. The transitions between bands are smeared by 0.1 eV, and their lifetimes, which would smooth peaks and dips, are left out.", "A reflectance is a flat surface's at normal incidence, and the colour is that of its mirror reflection in daylight. They and ε are means over polarisations. The film is free-standing and has that mean ε, and the sunlight is AM1.5G. The sphere is far smaller than the wavelength, and a value for a range is a mean over photon energy. The dip is the lowest clear local minimum from 390 to 750 nm, and its place is only rough.", "These are the figures of the magnetic order that is given, and can change much with that order. The plasma energy and colour can be far off if the moments are false.", "The lowest plasmon is taken as the first energy at which ε₁ rises through zero with an ε₂ under 2, or under 5 if that zero is sharp. The strongest peak of energy loss can lie far higher. Over 8 eV ε₁ often grazes zero, so the plasmon can be many eV wide, and another zero could have counted. Its energy hasn't been tested against measurement.", "The remaining notes are on the crystal's structure and ground state.", "r²SCAN can give a metal moments that are too large, or that the real one lacks, and can choose the wrong order.", "r²SCAN puts the magnetic metals Cr, Fe and Co too low in energy beside many of their compounds, so this crystal's energy above the hull may be too high."], "values": {"unscreened_plasma_energy_of_free_electrons_eV": 3.57, "polarisation_of_plasmon_and_onset": "none, as they are those of the mean ε", "lowest_plasmon_eV": 8.29, "interband_onset_eV": null, "reflectance_percent": {"450 nm": 41, "550 nm": 44, "633 nm": 48, "650 nm": 49}, "permittivity_at_633_nm": {"ε1": -3.0, "ε2": 9.3}, "dip_in_reflectance": {"wavelength_nm": 440, "reflectance_percent": 40}, "interband_ε2": {"0.5 eV": 43, "0.75 eV": 30, "1 eV": 25, "1.25 eV": 18, "1.5 eV": 13, "2 eV": 8.9, "3 eV": 8.1, "5 eV": 4.9}, "plasmonic_quality_−ε1/ε2_at_633_nm": 0.33, "colour_CIELAB": {"L*": 73, "a*": 0, "b*": 3, "C*": 3}, "sunlight_absorbed_by_an_opaque_piece_percent": 45, "daylight_through_a_10_nm_film_percent": 43, "width_of_hyperbolic_range_eV": 0.0, "absorption_of_a_small_sphere_in_water_um2_per_um3": {"400 to 700 nm": 26, "700 to 1350 nm": 9.7}, "mean_interband_ε2_from_800_to_2500_nm": 25}, "structure": {"cell": {"a": 5.023, "c": 3.554}, "sites": [["Ca", "2e", 0, 0.5, 0.5], ["Co", "1a", 0, 0, 0], ["Zn", "1c", 0.5, 0.5, 0], ["N", "1b", 0, 0, 0.5]], "relaxed_in": "r²SCAN", "starting_structure": "a calculated one from the Alexandria database"}, "ground_state": {"method": "r²SCAN", "program": "dft", "energy_above_hull_meV_per_atom": 111, "magnetic_order": "antiferromagnetic"}, "notes_on_the_results": {"notes": ["The free electrons' plasma energy is 3.57 eV (3.5 across c and 3.6 along c). The mean ε₁ first rises through zero at 3.87 eV, but with an ε₂ of 5.2 that is too damped to count as a plasmon. The lowest zero that is sharp, or has little loss, is the plasmon at 8.29 eV. By axis, the lowest plasmons are: 6.93 eV (a zero at 1.86 eV is too damped) across c and none under 8 eV (a zero at 6.26 eV is too damped) along c.", "Up to 8 eV, the mean ε₂ of the transitions between bands has a local peak of 2.9 at 7.5 eV. It is already over 1 at 0.3 eV, the lowest energy that is looked at, so no onset is given. A clear window, in which it stays under 1 just above the plasmon, is looked for only where the plasmon lies under 5 eV.", "At 633 nm, by axis, ε is −0.12 + 8.6i across c and −8.9 + 11i along c. Depending on the polarisation, it reflects 40% across c and 65% along c, a contrast of 25 points.", "The absorption of a small sphere of it in water has no strong, clear peak between 0.5 and 5 eV, but rises to 82 μm² per μm³ by 5 eV. The sphere's plasmon needs ε₁ near −3.5 and a small ε₂.", "From 2.03 eV to 3.08 eV, ε₁ is negative for one polarisation and positive for another, and that is the widest of several such stretches. But to count as hyperbolic it has to be larger in size than ε₂ in both, and no such range is 0.05 eV wide. Within that stretch it comes nearest at 2.88 eV, where ε is 1.3 + 7.8i across c and −3.9 + 8.1i along c."]}, "run_times": {"this_property": ["r²SCAN single point with independent-particle optics (10 atoms, 512 k-points, 139 bands, k·p interpolation between the k-points, spin-polarised): 74 s on 16 vCPUs (AMD EPYC)."]}}